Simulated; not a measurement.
{"formula": "FeRhPt6", "space_group": "P4/mmm", "property": "optical response and colour of a metal", "method": {"name": "r²SCAN", "program": "dft", "known_error": "In our tests on 21 metals, its reflectance near 633 nm missed the measured one by 4 percentage points in the median, but by 19 to 28 in copper, TiN and AuAl₂, and in an earlier test by 38 in VN."}, "notes": ["The spectrum is that of independent particles, without local fields or spin–orbit coupling. The free electrons' damping isn't calculated, but taken as 0.1 eV. The transitions between bands are smeared by 0.1 eV, and their lifetimes, which would smooth peaks and dips, are left out.", "A reflectance is a flat surface's at normal incidence, and the colour is that of its mirror reflection in daylight. They and ε are means over polarisations. The film is free-standing and has that mean ε, and the sunlight is AM1.5G. The sphere is far smaller than the wavelength, and a value for a range is a mean over photon energy.", "These are the figures of the magnetic order that is given, and can change much with that order. The plasma energy and colour can be far off if the moments are false.", "The lowest plasmon is taken as the first energy at which ε₁ rises through zero with an ε₂ under 2, or under 5 if that zero is sharp.", "The remaining notes are on the crystal's structure and ground state.", "r²SCAN puts the magnetic metals Cr, Fe and Co too low in energy beside many of their compounds, so one that has been made can seem unstable, most of all where that element is among its competing phases.", "The magnetic orders were compared without spin–orbit coupling, which is strong on Rh, and can change which is lowest.", "r²SCAN can give a metal moments that are too large, or that the real one lacks, and can choose the wrong order."], "structure": {"cell": {"a": 5.529, "c": 3.884}, "sites": [["Fe", "1a", 0, 0, 0], ["Rh", "1c", 0.5, 0.5, 0], ["Pt", "2f", 0, 0.5, 0], ["Pt", "4k", 0.2473, 0.2473, 0.5]], "relaxed_in": "r²SCAN", "starting_structure": "a calculated one from the Alexandria database"}, "values": {"unscreened_plasma_energy_of_free_electrons_eV": 5.89, "least_unscreened_plasma_energy_over_polarisations_eV": 5.84, "polarisation_of_plasmon_and_onset": "none, as they are those of the mean ε", "lowest_plasmon_eV": null, "interband_onset_eV": null, "reflectance_percent": {"450 nm": 70, "550 nm": 70, "633 nm": 70, "650 nm": 70}, "permittivity_at_633_nm": {"ε1": -15, "ε2": 31}, "interband_ε2": {"0.5 eV": 113, "0.75 eV": 75, "1 eV": 58, "1.25 eV": 43, "1.5 eV": 38, "2 eV": 30, "3 eV": 14, "5 eV": 5.1}, "plasmonic_quality_−ε1/ε2_at_633_nm": 0.47, "colour_CIELAB": {"L*": 87, "a*": 0, "b*": 0, "C*": 1}, "sunlight_absorbed_by_an_opaque_piece_percent": 26, "daylight_through_a_10_nm_film_percent": 13, "width_of_hyperbolic_range_eV": 0.0, "absorption_of_a_small_sphere_in_water_um2_per_um3": {"400 to 700 nm": 10, "700 to 1350 nm": 2.9}, "mean_interband_ε2_from_800_to_2500_nm": 61}, "ground_state": {"method": "r²SCAN", "program": "dft", "energy_above_hull_meV_per_atom": 32, "magnetic_order": "ferromagnetic"}, "notes_on_the_results": {"notes": ["The free electrons' plasma energy is 5.89 eV (5.9 across c and 5.8 along c). The mean ε₁ first rises through zero at 6.62 eV, but with an ε₂ of 3.9 that is too damped to count as a plasmon. With such a loss a zero counts only if its width is under a fifth of its energy, and this one's width is more than that energy. The mean ε has no plasmon up to 24 eV.", "The mean ε₂ of the transitions between bands is already over 1 at 0.3 eV, the lowest energy that is looked at, so no onset is given.", "At 633 nm, depending on the polarisation, it reflects 69% across c and 72% along c, a contrast of 3 points.", "The absorption of a small sphere of it in water has no strong, clear peak between 0.5 and 5 eV, but rises to 104 μm² per μm³ by 5 eV. The sphere's plasmon needs ε₁ near −3.5 and a small ε₂.", "From 6.58 eV to 6.64 eV, ε₁ is negative for one polarisation and positive for another. But to count as hyperbolic it has to be larger in size than ε₂ in both, and no such range is 0.05 eV wide. Within that stretch it comes nearest at 6.60 eV, where ε is −0.03 + 3.9i across c and 0.03 + 3.8i along c."]}, "run_times": {"this_property": ["r²SCAN single point with independent-particle optics (8 atoms, 784 k-points, 392-point k-mesh for the optics, 153 bands, k·p interpolation between the k-points, spin-polarised): 3.1 min on 4 vCPUs (AMD EPYC)."]}}